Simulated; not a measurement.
{"formula": "Rb2O", "space_group": "Fm-3m", "property": "large polarons", "method": {"name": "r²SCAN+rVV10, by Fröhlich's model and Feynman's solution of it, from the band masses, the Born charges and the vibrations at Γ, with the response to a field in r²SCAN", "program": "dft", "known_error": "In our tests on six simple semiconductors and halides, the electrons' coupling lay within 20% of the value that follows from measurements in five (listed by Devreese, arXiv:cond-mat/0004497) and was half of it in CuCl (whose measured phonon we took from memory), and holes, edges of d or f bands and compounds of Pb, Bi or Po weren't tested."}, "notes": ["Masses are in electron masses, at the polar phonons' energy from each band edge, and α is the Fröhlich coupling. The model leaves out short-range forces, which can trap a carrier whatever its α.", "The remaining notes are on the crystal's structure and ground state.", "The gap in r²SCAN+rVV10 is typically 20 to 30% too narrow, by our tests."], "caution": "Some of these results are doubtful; see the notes after them.", "values": {"electron_frohlich_coupling": 2.19, "electron_polaron_binding_meV": 88, "electron_polaron_mass_m_e": 0.55, "hole_frohlich_coupling": 7.01, "hole_polaron_binding_meV": null, "hole_polaron_mass_m_e": null, "mean_longitudinal_polar_phonon_meV": 39}, "structure": {"cell": {"a": 6.691}, "sites": [["Rb", "8c", 0.25, 0.25, 0.25], ["O", "4a", 0, 0, 0]], "relaxed_in": "r²SCAN+rVV10", "starting_structure": "a measured one from the Crystallography Open Database"}, "ground_state": {"method": "r²SCAN+rVV10", "program": "dft", "energy_above_hull_meV_per_atom": 0, "magnetic_order": "none"}, "notes_on_the_results": {"notes": ["ε∞ is 3.25 and ε₀ is 8.84, and 1/ε∞ − 1/ε₀, as a mean over directions, is 0.195. The longitudinal polar modes that screen most lie at about 39 meV.", "Electrons, at Γ: the conductivity mass is 0.36, and α uses ⟨√m⟩² = 0.36. Summed over the polar modes, α is 2.19, and with a mean phonon of 39 meV the length √(ħ/2mω) is 16.5 Å. The polaron is bound by 87.8 meV, and its mass is 0.55.", "Holes, at X: the conductivity mass is 3.5, and α uses ⟨√m⟩² = 3.7, over 2 bands. Summed over the polar modes, α is 7.01, and with a mean phonon of 39 meV the length √(ħ/2mω) is 5.1 Å. The polaron is bound by 316 meV, and its mass is 72. The bands' mixing, which is left out, would make the polaron heavier. By direction and band, the masses run from about 2.5 to 11 or more, so one mass stands for them only roughly. The polaron's binding and mass count as no value, since so strongly coupled a carrier may well trap itself and hop, which a large polaron's model doesn't describe."]}, "run_times": {"this_property": ["r²SCAN+rVV10 finite-difference Γ-point phonons with their ground state (3 atoms, 6×6×6 k-mesh): 11 s on 4 vCPUs (AMD EPYC).", "r²SCAN DFPT permittivity and Born charges with their ground state (3 atoms, 6×6×6 k-mesh, further k-points of its own for the field's response): 7 s on 4 vCPUs (AMD EPYC).", "r²SCAN+rVV10 single point with band energies, 2 runs (3 atoms, 5×5×5 k-mesh): 4 s (bands at 56 k-points) and 5 s (bands at 49 k-points) on 4 vCPUs (AMD EPYC).", "Together these used 1.8 vCPU-minutes."]}}